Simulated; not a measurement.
{"property": "adsorption energy", "adsorbate": "CHF3", "adsorbate_name": "trifluoromethane", "adsorbate_formula": "CHF3", "surface": "TiN(111), with a full layer of O in the places of the next N, and H on one O in three", "series": ["Adsorption of CHF3 on the metals, nitrides and oxides that meet in selective deposition, changing the surface", "Adsorption of CHF3 on TiN(111), changing how the surface is ended"], "definition": "The energy of the slab with one adsorbate, less those of the relaxed clean slab and the free adsorbate, so that a negative one means binding. It has no zero-point, thermal or spin–orbit term.", "method": "Plane-wave PAW DFT, with a dipole correction and Gaussian smearing of 0.2 eV, extrapolated to none. r²SCAN+rVV10 relaxed the slabs at a cutoff of 570 eV with a shifted 2×2 mesh, and their energies are single points with a shifted 3×3 mesh. rev-vdW-DF2 and vdW-DF2 each relaxed the lowest structure and its references again, with no search of its own (so a looser form may be lower in it) and with the slab scaled to its own lattice, at 510 eV (570 for vdW-DF2). The free adsorbate is in a box, at Γ with 0.01 eV of smearing. The DFT code's cutoffs are the middle of a smooth edge, and its single points have its search for lower electronic states. The slab's runs have no spin.", "slab": "The slab was cut from the bulk crystal, with 7 atomic layers, of which 4 are Ti. The lowest 3 are held at the bulk's places. A held layer of O covers its back. Its cell has 48 Ti, 36 N, 24 O and 4 H, and one adsorbate on one side, which is 1.08 per nm².", "search": "The learned potential PET-MAD with D3 and another learned potential proposed poses from 208 starts and 48 further moves. DFT took a few steps in 10 trials, and went on to relax 4. The search was for the whole molecule, and didn't look for its reactions, whose products may lie much lower. Starts were put in contact, so a barrier may lie between the gas and a structure here.", "known_errors": "This sort of face wasn't checked against measurements. On others r²SCAN+rVV10 mostly bound small adsorbates too strongly, with mean errors of 23% for atoms, radicals and CO on bare metals, 31% for other molecules there and 41% on bare conducting compounds. Against the RPA on its own structures, on Cu, Ru, Mo and TiN, r²SCAN+rVV10 bound molecules more strongly by 0.42 eV on average (44%, in 38 cases), and atoms and radicals by 0.45 eV (12%, in 17). rev-vdW-DF2 did so by 21% and 13%. In 70 random cases, two searches that were at least as thorough as this one differed by over 0.05 eV in five (by up to 1.2 eV, or about 50%), and in a sixth only one of them found a minimum with the molecule whole. So a lower structure is missed in a few per cent or more. In 25 cases, 1.3 to 2 times the area moved the energy by 0.02 eV on average (1%), and 0.19 at most. On ten metallic faces two more held layers moved CO's and O's energies by 0.06 eV on average (2%), and by 0.13 at most.", "notes": ["The full, ordered layer is an idealised ending."], "adsorption_energy_eV": {"r²SCAN+rVV10": -0.39, "rev-vdW-DF2": -0.34, "vdW-DF2": -0.38}, "agreement": "The 3 functionals agree on the sign. They span 0.05 eV, or 13% of r²SCAN+rVV10's value.", "in_r²SCAN+rVV10": {"geometry": {"about": "A bond here is a distance within 0.4 Å of the sum of two covalent radii, or 0.3 Å with H.", "binding": "No atom of it is within bonding distance of the surface, and it has no ordinary hydrogen bond.", "pair_that_comes_nearest_to_a_bond_ang": {"adsorbate H to surface O": 2.12}, "height_of_its_lowest_F_over_the_outermost_O_ang": 2.7, "its_most_changed_bonds_free_and_adsorbed_ang": {"C–F": [[1.338, 1.348], [1.338, 1.348], [1.339, 1.336]], "C–H": [[1.091, 1.09]]}, "largest_move_in_the_slab_but_for_H_ang": {"Ti": 0.01}, "shortest_distance_to_its_periodic_images_ang": 8.17}, "parts_of_the_energy_eV": {"straining_the_slab": 0.01, "straining_the_adsorbate": 0.01, "joining_the_two_in_those_shapes": -0.41}, "rVV10's_term_within_the_whole_eV": -0.16, "bader_charges_e": {"net_on_the_adsorbate's_atoms": -0.01}, "dipole_of_the_free_adsorbate_debye": 1.56, "work_function_clean_and_covered_eV": [3.53, 3.98], "vibrations": {"about": "Harmonic and unscaled. The slab is fixed. Modes against the surface are rough, and those under 100 cm⁻¹ aren't listed.", "free_per_cm": [3102, 1376, 1375, 1133, 1128, 1125, 696, 503, 503], "adsorbed_per_cm": [3121, 1402, 1369, 1129, 1100, 1081, 691, 503, 493], "change_of_zero_point_energy_on_adsorption_eV": 0.02}, "other_relaxed_structures": [{"binding": "No atom of it is within bonding distance of the surface, and it has no ordinary hydrogen bond.", "energy_from_the_same_zero_eV": -0.27}], "structure": {"about": "In Å, from the slab's nearest atom, with z along the outward normal.", "cell_ang": [[10.347, 0.0, 0.0], [-5.174, 8.961, 0.0], [0.0, 0.0, 27.0]], "adsorbate": ["C -0.03 -1.00 2.87", "H -0.04 -0.22 2.11", "F 1.06 -1.78 2.73", "F -1.12 -1.79 2.73", "F -0.03 -0.51 4.11"], "nearest_atoms_of_the_slab": ["O 0.00 0.00 0.00", "H -2.55 -1.54 1.07", "H 2.53 -1.54 1.07", "O -2.58 -1.50 0.11", "O 2.58 -1.50 0.11", "O 0.00 -2.98 -0.01", "H 0.00 3.02 1.07", "Ti 0.79 -1.49 -1.04", "Ti -1.69 0.07 -1.03", "Ti 0.90 1.43 -1.03", "O -2.58 1.49 0.00", "O 2.58 1.49 0.00", "O 0.00 2.99 0.11"]}}, "as_the_other_functionals_relaxed_it": {"rev-vdW-DF2": {"lattice_longer_by_percent": 0.1, "distance_from_its_H_to_O_ang": 2.08}, "vdW-DF2": {"lattice_longer_by_percent": 2.5, "distance_from_its_H_to_O_ang": 2.18}}, "orbital_levels_from_the_vacuum_eV": {"about": "An empty level within 1.2 eV of the vacuum is left out.", "r²SCAN+rVV10": {"free_adsorbate": {"highest_filled": -9.95}}}, "runs_below": "They are those on the slab with its adsorbate, and any that ran out of memory. The references' had like inputs, and are left out with their warnings. The first steps were stopped after six on purpose, which the DFT code can call a failure.", "run_times": ["relaxations with a learned potential, and not DFT (117 atoms): 9 s on one shared H100.", "search for poses with the learned potential PET-MAD-S 1.6.0 and D3 (117 atoms): 1,175 s on 16 vCPUs (AMD EPYC).", "r²SCAN+rVV10 first steps from several poses in the DFT code, 3 runs (117 atoms): 377 to 2,211 s each on 8 vCPUs (AMD EPYC, Intel Xeon).", "r²SCAN+rVV10 relaxation, 2 runs (117 atoms): 84 to 359 s each on 8 vCPUs (AMD EPYC, Intel Xeon).", "r²SCAN+rVV10 forces at displaced structures, for vibrations, in the DFT code (117 atoms): 1,429 s on 8 vCPUs (AMD EPYC).", "run in the DFT code that needed more memory: 477 s on 8 vCPUs (AMD EPYC).", "r²SCAN+rVV10 single point (117 atoms): 885 s on 16 vCPUs (Intel Xeon).", "r²SCAN+rVV10 single point (117 atoms): 1,187 s on 8 vCPUs (Intel Xeon).", "rev-vdW-DF2 relaxation (117 atoms): 489 s on 8 vCPUs (Intel Xeon).", "rev-vdW-DF2 single point (117 atoms): 219 s on 8 vCPUs (Intel Xeon).", "vdW-DF2 relaxation (117 atoms): 361 s on 8 vCPUs (Intel Xeon).", "vdW-DF2 single point (117 atoms): 355 s on 8 vCPUs (Intel Xeon)."]}